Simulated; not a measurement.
{"formula": "TeSe5", "space_group": "C2", "property": "electric field gradients and quadrupole couplings", "method": {"name": "r²SCAN+rVV10", "program": "dft", "known_error": "In our tests on 74 crystals, 83 quadrupole couplings of various elements lay typically 10% from the measured ones, and within 25% four times in five, though small ones can be far off."}, "notes": ["The gradients are for atoms at rest. Vzz is the tensor's principal value of largest size. A site's number counts its element's sites in the structure's order.", "Spin–orbit coupling is left out, which can move the gradients at and beside Te. In our tests it moved some heavy elements' by next to nothing, and Bi's in Bi₂Se₃ by over half.", "The remaining notes are on the crystal's structure and ground state.", "Without spin–orbit coupling, a narrow gap in r²SCAN+rVV10 of a compound of Sb, Te, Hg or Tl can be too wide as well as too narrow."], "structure": {"cell": {"a": 7.542, "b": 4.278, "c": 10.382, "beta": 90.66}, "sites": [["Te", "2a", 0, 0, 0], ["Se", "2b", 0, 0.9516, 0.5], ["Se", "4c", 0.1146, 0.6126, 0.3391], ["Se", "4c", 0.1149, 0.6164, 0.824]], "relaxed_in": "r²SCAN+rVV10", "starting_structure": "a calculated one, made by putting other elements into a structure from the Materials Project or the Crystallography Open Database and relaxing it with the learned potential PET-OMat"}, "values": {"sites": {"Te": {"Vzz_1e21_V_per_m2": -83.7, "asymmetry": 0.24}, "Se1": {"Vzz_1e21_V_per_m2": -54.0, "asymmetry": 0.36, "Vzz_axis": "at 89° to its shortest bond (to Se)"}, "Se2": {"Vzz_1e21_V_per_m2": -54.4, "asymmetry": 0.35, "Vzz_axis": "at 88° to its shortest bond (to Se)"}, "Se3": {"Vzz_1e21_V_per_m2": -44.9, "asymmetry": 0.5, "Vzz_axis": "at 88° to its shortest bond (to Se)"}}}, "ground_state": {"method": "r²SCAN+rVV10", "program": "dft", "energy_above_hull_meV_per_atom": 1, "magnetic_order": "none"}, "notes_on_the_results": {"notes": ["By Löwdin's projections, Se1's p orbital along the axis of Vzz holds 1.78 electrons, and the two across it 1.12 each on average; Se2's p orbital along the axis of Vzz holds 1.79 electrons, and the two across it 1.13 each on average; Se3's p orbital along the axis of Vzz holds 1.75 electrons, and the two across it 1.20 each on average. These counts move charge from anions to cations, so they compare only between sites with like neighbours, and to about 0.03 electron. In our tests such counts followed large changes of a gradient, but not always those of about 10%.", "The remaining notes are on the crystal's structure and ground state.", "The crystal's relaxation began in space group P1 with 6 atoms in the primitive cell, and ended within 0.03 Å of the higher symmetry of space group C2."]}, "run_times": {"this_property": ["r²SCAN+rVV10 single point with electric field gradients (6 atoms, 252 k-points): 11 s on 16 vCPUs (AMD EPYC).", "r²SCAN+rVV10 single point (6 atoms, 252 k-points): 14 s on 16 vCPUs (AMD EPYC).", "Together these used 6.7 vCPU-minutes."]}}